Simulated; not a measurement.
{"formula": "YBi2IrO8", "space_group": "Cmmm", "property": "electric field gradients and quadrupole couplings", "method": {"name": "r²SCAN", "program": "dft", "known_error": "These runs use the DFT code's usual PAW data, as the ground state did."}, "notes": ["Spin–orbit coupling is left out, which can move the gradients at and beside Bi and Ir. In our tests it moved some heavy elements' by next to nothing, and Bi's in Bi₂Se₃ by over half.", "The gradients are those of the magnetic state, whose order, uneven filling of the orbitals or slight distortion can give a site a gradient or an asymmetry that the structure's symmetry forbids. Where it makes a site's atoms differ, the largest is given. An NQR line leaves out the hyperfine field of that order, which would split it.", "The gradient at Ir depends on how its open d shell is filled, which spin–orbit coupling, left out here, can change. In our tests on four salts of Fe with nearly degenerate d orbitals, the splittings were mostly 1.6 to 3 times too large.", "The remaining notes are on the crystal's structure and ground state.", "Without a U, r²SCAN can turn an insulating oxide or halide with moments into a metal.", "The magnetic orders were compared without spin–orbit coupling, which is strong on Ir, and can change which is lowest.", "r²SCAN can give a metal moments that are too large, or that the real one lacks, and can choose the wrong order."], "caution": "Some of these results are doubtful; see the notes after them.", "values": {"sites": {"Y": {"Vzz_1e21_V_per_m2": 12.7, "asymmetry": 0.14}, "Bi": {"Vzz_1e21_V_per_m2": 14.6, "asymmetry": 0.71, "Vzz_axis": "along b", "isotope": "209Bi", "quadrupole_coupling_size_MHz": 149, "highest_NQR_line_MHz": 23.8}, "Ir": {"Vzz_1e21_V_per_m2": 6.47, "asymmetry": 0.13, "isotope": "191Ir", "quadrupole_coupling_size_MHz": 128, "highest_NQR_line_MHz": 64.0}, "O1": {"Vzz_1e21_V_per_m2": 9.87, "asymmetry": 0.3, "isotope": "17O", "quadrupole_coupling_size_MHz": 6.11, "highest_NQR_line_MHz": 1.8}, "O2": {"Vzz_1e21_V_per_m2": -9.56, "asymmetry": 0.23, "isotope": "17O", "quadrupole_coupling_size_MHz": 5.92, "highest_NQR_line_MHz": 1.76}, "O3": {"Vzz_1e21_V_per_m2": 10.2, "asymmetry": 0.63, "isotope": "17O", "quadrupole_coupling_size_MHz": 6.29, "highest_NQR_line_MHz": 1.77}}}, "structure": {"cell": {"a": 7.023, "b": 7.095, "c": 6.79}, "sites": [["Y", "2a", 0, 0, 0], ["Bi", "4l", 0, 0.5, 0.2549], ["Ir", "2d", 0, 0, 0.5], ["O", "4i", 0, 0.3151, 0], ["O", "4j", 0, 0.2676, 0.5], ["O", "8o", 0.1832, 0, 0.2772]], "relaxed_in": "r²SCAN", "starting_structure": "a calculated one from the Alexandria database"}, "ground_state": {"method": "r²SCAN", "program": "dft", "energy_above_hull_meV_per_atom": 100, "magnetic_order": "antiferromagnetic"}, "notes_on_the_results": {"notes": ["The gradients are for atoms at rest. Vzz is the tensor's principal value of largest size. A coupling is the size of eQVzz/h, for the isotope's tabulated quadrupole moment Q (Stone, IAEA, INDC(NDS)-0833, 2021, and for Bi arXiv:2503.19488). A site's number counts its element's sites in the structure's order.", "By Löwdin's projections in the DFT code, Bi's p orbital along the axis of Vzz holds 0.51 electrons, and the two across it 0.54 each on average. These counts move charge from anions to cations, so they compare only between sites with like neighbours, and to about 0.03 electron. In our tests an imbalance of under 0.2 electron followed the gradient poorly.", "The gradient at Ir is less sure than the known error says.", "At Y, Ir, O1, O2 and O3, a coarser mesh of k-points may change the gradient by up to a quarter, or by 0.04 × 10²¹ V/m² where it is small.", "The remaining notes are on the crystal's structure and ground state.", "The crystal's relaxation began in space group P2/m with 12 atoms in the primitive cell, and ended within 0.03 Å of the higher symmetry of space group Cmmm.", "Spin–orbit coupling takes the ground state's density of states at the Fermi level from 0.21 to 0.26 per eV per atom."]}, "run_times": {"this_property": ["r²SCAN single point with electric field gradients (24 atoms, 600 k-points, spin-polarised): 1.9 min on 16 vCPUs (Intel Xeon).", "r²SCAN single point with electric field gradients on a coarser k-mesh as a check (24 atoms, 245 k-points, spin-polarised): 3.2 min on 16 vCPUs (Intel Xeon).", "r²SCAN single point (24 atoms, 245 k-points, spin-polarised): 57 s on 16 vCPUs (AMD EPYC).", "Together these used 97 vCPU-minutes."]}}